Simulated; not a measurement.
{"formula": "CaCo2Ge2", "space_group": "P4/nmm", "property": "plasma frequency and Fermi velocity", "method": {"name": "r²SCAN", "program": "The DFT code and BoltzTraP2 26.3.1", "known_error": "In our tests on 28 metals, its plasma frequencies missed the measured ones by 13% in the median and were mostly too high, most of all in the magnets Fe and FeSn, at 1.7 and 2.6 times the measured."}, "notes": ["BoltzTraP2 interpolated the bands from 1972 irreducible k-points. The sums over the Fermi surface are at 300 K, without spin–orbit coupling. The plasma frequency is Drude's, unscreened. All electrons are taken to have one mean free path λ, which isn't calculated. Correlations that make electrons heavier are left out.", "These are the figures of the magnetic order that is given, and can change much with that order.", "The remaining notes are on the crystal's structure and ground state.", "r²SCAN puts the magnetic metals Cr, Fe and Co too low in energy beside many of their compounds, so one that has been made can seem unstable, most of all where that element is among its competing phases.", "r²SCAN can give a metal moments that are too large, or that the real one lacks, and can choose the wrong order."], "caution": "The crystal's structure or ground state is in some doubt; see the notes after the results.", "values": {"plasma_frequency_eV": 2.92, "rms_fermi_velocity_1e5_m_per_s": 2.86, "resistivity_times_mean_free_path_1e-16_ohm_m2": 18.3, "lowest_plasma_frequency_eV": 1.87, "highest_plasma_frequency_eV": 3.32, "resistivity_times_mean_free_path_along_best_axis_1e-16_ohm_m2": 14.4, "resistivity_times_mean_free_path_along_worst_axis_1e-16_ohm_m2": 38.7}, "structure": {"origin_choice": 2, "cell": {"a": 4.072, "c": 9.679}, "sites": [["Ca", "2c", 0.25, 0.25, 0.2494], ["Co", "2a", 0.75, 0.25, 0], ["Co", "2c", 0.25, 0.25, 0.6252], ["Ge", "2b", 0.75, 0.25, 0.5], ["Ge", "2c", 0.25, 0.25, 0.8716]], "relaxed_in": "r²SCAN", "starting_structure": "a calculated one from the Alexandria database"}, "ground_state": {"method": "r²SCAN", "program": "dft", "energy_above_hull_meV_per_atom": 100, "magnetic_order": "antiferromagnetic"}, "notes_on_the_results": {"notes": ["The plasma frequency is 3.32 eV in the ab plane and 1.87 along c, with a root mean square of 2.92. On their own k-mesh, these sums have 0.64 states per eV and atom at the Fermi level.", "The resistivity times λ is 14.4 × 10⁻¹⁶ Ω m² in the ab plane and 38.7 along c, with a harmonic mean of 18.3.", "The remaining notes are on the crystal's structure and ground state.", "The crystal lies 100 meV per atom above another structure of this formula, one from the Materials Project in space group I4/mmm.", "In its magnetic order, a distortion strains the crystal by up to 0.2%, which is averaged out in the structure that is given."]}, "run_times": {"this_property": ["r²SCAN single point with band energies, 15 runs (20 atoms, 288 k-points, spin-polarised): from 54 s (bands at 395 k-points) to 3.7 min (bands at 320 k-points) on 16 vCPUs, summing to 32 min.", "BoltzTraP2, band interpolation and Boltzmann transport, 5 runs (20 atoms): from 3 s (18 bands, 50 irreducible k-points) to 26 s (20 bands, 1,972 irreducible k-points) on 4 vCPUs (AMD EPYC), summing to 48 s.", "Together these used 8.7 vCPU-hours."]}}